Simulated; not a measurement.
{"formula": "Na2Ti3Cl8", "space_group": "C2/m", "property": "dielectric response", "method": {"name": "r²SCAN+U (U = 1.4 eV on Ti) finite displacements for the vibrations and the Born charges, by forces and Berry phases, and HSE06 perturbation theory for the electronic permittivity, at 0 K, in its magnetic order", "program": "dft", "known_error": "In our tests of this method on magnetic insulators in which HSE06 gave a value, most of them with a U, the electronic permittivity was typically 5% from the measured one (12 crystals, whose mean errors reached 10%), and the static one typically 7% (15, many measured at room temperature, whose mean errors reached 21%)."}, "notes": ["Perturbation theory here doesn't take r²SCAN with spin, so the electronic permittivity is HSE06's, on the same structure.", "The indices and the reflectance, at normal incidence, hold well below the gap and above the vibrations, and the polarisability is by Clausius and Mossotti's relation. A single permittivity is a mean over directions, and the single index and the reflectance follow from the mean electronic permittivity. The principal indices are listed lowest first, and the birefringence is their spread.", "Tensors have x along a and y in the plane of a and b, and a Born tensor is that of the atom at its site's listed position, with a row for each direction of the field. An element's sites are numbered in the structure's order.", "The listed frequencies are harmonic, at Γ and transverse, with each degenerate set given once. Stability away from Γ wasn't calculated.", "The remaining notes are on the crystal's structure and ground state.", "In our tests on five chlorides and bromides, the gap in r²SCAN with a U was up to 1.5 eV too narrow.", "r²SCAN+U can choose the wrong magnetic order, or give one to a crystal that really has none.", "With a U, an order of the d orbitals can distort a crystal far more than it really does."], "caution": "The crystal's structure or ground state is in some doubt; see the notes after the results.", "structure": {"cell": {"a": 12.965, "b": 7.516, "c": 7.844, "beta": 123.5}, "sites": [["Na", "4i", 0.3413, 0, 0.5264], ["Ti", "2a", 0, 0, 0], ["Ti", "4e", 0.25, 0.25, 0], ["Cl", "4i", 0.0959, 0, 0.786], ["Cl", "4i", 0.3994, 0, 0.2213], ["Cl", "8j", 0.1605, 0.2384, 0.2216]], "relaxed_in": "r²SCAN+U (U = 1.4 eV on Ti)", "starting_structure": "a measured one from the Crystallography Open Database"}, "values": {"static_permittivity": 4.88, "electronic_permittivity": 2.86, "ionic_permittivity": 2.02, "refractive_index": 1.69, "principal_refractive_indices": [1.608, 1.729, 1.734], "birefringence": 0.126, "reflectance_below_the_gap": 0.066, "electronic_polarisability_Å3_per_formula_unit": 29.1, "static_permittivity_tensor": [[4.88, 0, 0.03], [0, 5.02, 0], [0.03, 0, 4.75]], "electronic_permittivity_tensor": [[2.99, 0, 0], [0, 3.01, 0], [0, 0, 2.59]], "born_charges_e": [{"site": "Na", "mean": 1.18, "tensor": [[1.04, 0, 0], [0, 1.05, 0], [0, 0, 1.45]]}, {"site": "Ti1", "mean": 1.82, "tensor": [[2.2, 0, 0.3], [0, 1.87, 0], [0.27, 0, 1.4]]}, {"site": "Ti2", "mean": 1.82, "tensor": [[1.88, 0.15, -0.13], [0.14, 2.18, -0.26], [-0.11, -0.23, 1.4]]}, {"site": "Cl1", "mean": -0.92, "tensor": [[-1.02, 0, -0.01], [0, -1.07, 0], [-0.01, 0, -0.65]]}, {"site": "Cl2", "mean": -1.0, "tensor": [[-0.8, 0, -0.23], [0, -1.24, 0], [-0.21, 0, -0.98]]}, {"site": "Cl3", "mean": -1.0, "tensor": [[-1.1, -0.18, 0.11], [-0.17, -0.93, -0.19], [0.1, -0.18, -0.96]]}], "infrared_active_frequencies_cm-1": [88, 91, 94, 107, 110, 119, 139, 141, 154, 155, 158, 196, 236, 236, 238, 256, 260, 266, 268, 268, 278], "permittivity_that_each_adds": [0.0, 0.03, 0.03, 0.05, 0.07, 0.03, 0.01, 0.01, 0.41, 0.18, 0.22, 0.07, 0.02, 0.02, 0.01, 0.31, 0.27, 0.08, 0.07, 0.05, 0.1], "other_optical_frequencies_cm-1": [104, 105, 120, 143, 143, 159, 166, 167, 176, 192, 196, 198, 227, 227, 242], "highest_polar_longitudinal_frequency_cm-1": 309}, "ground_state": {"method": "r²SCAN+U", "program": "dft", "energy_above_hull_meV_per_atom": 3, "magnetic_order": "ferrimagnetic", "kind_of_order_is_decided_in_this_method": false}, "notes_on_the_results": {"notes": ["Of the 2.02 that the ions add to the mean permittivity, 0.41 comes from the vibration at 154 cm⁻¹ (kinetic energy 47% Na and 46% Cl), 0.31 from that at 256 cm⁻¹ (58% Ti and 42% Cl) and 0.27 from that at 260 cm⁻¹ (58% Ti and 42% Cl). The polar vibrations' mean frequency, weighted by what each adds and taken over inverse squares, is 179 cm⁻¹. That leaves out those under 107 cm⁻¹, which together add only 0.05.", "The lowest optical vibration's kinetic energy is 55% Cl and 44% Ti, and the highest one's 62% Ti and 37% Cl.", "The structure's symmetry forbids piezoelectricity.", "For comparison, the crystal was relaxed again and calculated wholly in PBEsol, with a U of 4 eV on Ti. Its volume there is 0.5% larger. Its gap on the k-mesh is then 3.38 eV. That gives a mean electronic permittivity of 2.89 and a static one of 4.99, with the lowest vibration at 82 cm⁻¹. That relaxation, and any run in PBEsol with phonons or Berry phases, count in this record's times, but not in its values.", "The remaining notes are on the crystal's structure and ground state.", "The crystal's structure is within 0.1 Å of space group R-3m.", "The crystal's relaxation began in space group R-3m with 13 atoms in the primitive cell, and didn't keep that symmetry.", "The magnetic order is undecided, since the lowest states are too close to rank with confidence."]}, "run_times": {"this_property": ["r²SCAN+U finite-difference Γ-point phonons with their ground state (13 atoms, 48 k-points, spin-polarised): 6.1 min on 16 vCPUs (AMD EPYC).", "r²SCAN+U single point with Berry-phase polarisation, 8 runs (13 atoms, 4×4×4 k-mesh, spin-polarised): 29 to 59 s each on 4 vCPUs (AMD EPYC), summing to 5.1 min.", "r²SCAN+U single point with Berry-phase polarisation, 16 runs (13 atoms, 4×4×4 k-mesh, spin-polarised): 20 to 29 s each on 16 vCPUs (AMD EPYC), summing to 6.8 min.", "HSE06 single point (13 atoms, 16 k-points, spin-polarised): 2.4 min on 16 vCPUs (AMD EPYC).", "HSE06 DFPT permittivity and Born charges with their ground state (13 atoms, 16 k-points, further k-points of its own for the field's response, spin-polarised): 4.3 min on 32 vCPUs (AMD EPYC).", "PBEsol+U single point, 4 runs (13 atoms, spin-polarised): from 6 s (16 k-points, light settings) to 15 s (3×3×3 k-mesh) on 4 vCPUs (AMD EPYC), summing to 40 s.", "PBEsol+U single point (13 atoms, 5×5×5 k-mesh, spin-polarised): 16 s on 16 vCPUs (AMD EPYC).", "PBEsol+U search for the lowest filling of the orbitals, 2 runs (13 atoms, 2×2×2 k-mesh, spin-polarised, light settings): 8 to 43 s each on 4 vCPUs (AMD EPYC).", "PBEsol+U relaxation (13 atoms, 3×3×3 k-mesh, spin-polarised, 4 steps): 19 s on 16 vCPUs (AMD EPYC).", "PBEsol+U single point with band energies, 2 runs (13 atoms, 5×5×5 k-mesh, spin-polarised): 10 s (bands at 10 k-points) and 17 s (bands at 86 k-points) on 16 vCPUs (AMD EPYC).", "PBEsol+U DFPT Γ-point phonons, permittivity and Born charges with their ground state (13 atoms, 3×3×3 k-mesh, 4×4×4 k-mesh for the field's response in a reduced basis, 8×8×8 k-mesh for the sum of the electric susceptibility, spin-polarised): 5.7 min on 16 vCPUs (AMD EPYC).", "Together these used 8.6 vCPU-hours."]}}